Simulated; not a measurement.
{"formula": "AcFePtO6", "space_group": "P312", "property": "relaxed structure and formation energy", "method": {"name": "r²SCAN+U (U = 2.5 eV on Fe)", "program": "our DFT code", "known_error": "On oxides and halides with a U in our tests, it missed measured formation enthalpies by 0.03 eV per atom and volumes by 1% on average."}, "notes": ["A learned potential took the relaxation's first steps, and DFT finished it. No distortion of lower symmetry was looked for, except any that an order of spins or orbitals brings, so the crystal may be unstable against one.", "The values with spin–orbit coupling rest on a further run, with no atom moved and the spins started along c. All the others leave it out. In our tests on six compounds, our DFT code and VASP differed by 0.01 eV per atom on average in the coupling's effect on the formation energy.", "The hull is built from a list of measured and predicted phases of these elements, in the same method. Most of those were relaxed by a learned potential and then loosely by DFT, which in a few left the potential's cell as it was.", "The energies of the metals with a U, and of O₂, F₂ and Cl₂, each have a shift that is fitted to measured formation enthalpies.", "Through its 6 O, Fe shares edges with 3 Pt, and corners with 6 Ac. Through its 6 O, Pt shares edges with 3 Fe, and corners with 6 Ac. Through its 6 O, Ac shares corners with 6 Fe and 6 Pt.", "The formation energy is relative to Fe's fitted energy, fcc Pt, fcc Ac and O₂'s fitted energy.", "Our list of phases has no other structure of this formula, so none was compared.", "Actinium has no stable isotope, so this crystal is radioactive.", "Its gap is called direct or indirect in the zone of the magnetic cell, which is twice as large as the crystal's primitive cell and folds its bands.", "In our tests on oxides, the gap in r²SCAN with a U missed measured ones by 0.5 eV on average, and was about as often too wide as too narrow.", "With spin–orbit coupling a gap in r²SCAN+U is usually too narrow, so it needn't be nearer the real one than the gap without.", "r²SCAN+U can choose the wrong magnetic order, or give one to a crystal that really has none."], "values": {"formation_energy_eV_per_atom": -1.762, "energy_above_hull_meV_per_atom": 108, "band_gap_eV": 0.63, "gap_is_direct": false, "least_direct_gap_eV": 0.66, "density_g_per_cm3": 7.81, "volume_Å3_per_atom": 13.55, "magnetic_order": "antiferromagnetic", "kind_of_order_is_decided_in_this_method": true, "net_moment_μB_per_formula_unit": 0.0, "formation_energy_with_spin_orbit_eV_per_atom": -1.774, "band_gap_with_spin_orbit_eV": 0.45, "dimensions_of_bonding": 3, "is_polar": false, "nearest_neighbours_Å": {"Fe–O": 1.88, "Pt–O": 2.0, "Ac–O": 2.5}, "neighbours": {"Fe": "6 O at 1.88 Å [FeO₆ octahedron, angles 83 to 95°]", "Pt": "6 O at 2.00 Å [PtO₆ octahedron, angles 77 to 95°]", "Ac": "6 O at 2.50 Å [AcO₆ octahedron, angles 83 to 99°]", "O": "1 Fe at 1.88 Å, 1 Pt at 2.00 Å (Fe–O–Pt 100°) and 1 Ac at 2.50 Å"}, "shortest_distances_of_other_pairs_Å": {"Fe–Pt": 2.97, "Fe–Ac": 3.99, "Pt–Ac": 3.99}, "lowest_mixture_of_other_formulas": [{"formula": "Ac4Pt6O19", "space_group": "I23", "share_of_atoms": 0.537, "formation_energy_eV_per_atom": -1.913, "structure_is_from": "Alexandria"}, {"formula": "Fe2O3", "space_group": "R-3c", "share_of_atoms": 0.185, "formation_energy_eV_per_atom": -1.703, "structure_is_from": "the Materials Project"}, {"formula": "AcFeO3", "space_group": "R-3c", "share_of_atoms": 0.185, "formation_energy_eV_per_atom": -2.849, "structure_is_by_analogy": true}, {"formula": "O2", "share_of_atoms": 0.093}], "energy_above_that_mixture_meV_per_atom": 108}, "structure": {"cell": {"a": 5.136, "c": 5.34}, "sites": [["Fe", "1a", 0, 0, 0], ["Pt", "1c", "1/3", "2/3", 0], ["Ac", "1f", "2/3", "1/3", 0.5], ["O", "6l", 0.0301, 0.3163, 0.1981]], "relaxed_in": "r²SCAN+U (U = 2.5 eV on Fe)", "before_relaxation": {"source": "a calculated one from the Alexandria database", "space_group": "P312", "cell": {"a": 5.286, "c": 5.346}, "sites": [["Fe", "1a", 0, 0, 0], ["Pt", "1c", "1/3", "2/3", 0], ["Ac", "1f", "2/3", "1/3", 0.5], ["O", "6l", 0.0408, 0.3376, 0.2055]]}}, "notes_on_the_results": {"notes": ["Occupations of the d shells' natural orbitals, out of 1 for each spin, with U = 2.5 eV on Fe: Fe, majority 0.99 × 3, 0.72 × 2 and minority 0.39 × 2, 0.23 × 2, 0.17."]}, "run_times": {"relaxation_and_ground_state": ["The learned potential PET-OMat, first guess at the structure, which DFT may not use (9 atoms): 13 s on 4 vCPUs (AMD EPYC).", "Our DFT code, r²SCAN+U single point, 12 runs: from 25 s (9 atoms, 6×6×6 k-mesh, light settings) to 3.0 min (9 atoms, 8×8×8 k-mesh, spin-polarised) on 4 vCPUs (Intel Xeon), summing to 12 min.", "Our DFT code, r²SCAN+U single point, 7 runs (spin-polarised): from 23 s (18 atoms, 96 k-points, light settings) to 92 s (36 atoms, 48 k-points, light settings) on 16 vCPUs (Intel Xeon), summing to 5.8 min.", "Our DFT code, r²SCAN+U search for the lowest filling of the orbitals (9 atoms, 3×3×3 k-mesh, spin-polarised, light settings): 16 s on 4 vCPUs (Intel Xeon).", "Our DFT code, r²SCAN+U relaxation (9 atoms, 7×7×7 k-mesh, spin-polarised, 11 steps): 3.1 min on 16 vCPUs (Intel Xeon).", "Our DFT code, r²SCAN+U single point with band energies, 3 runs (18 atoms, 256 k-points, spin-polarised): from 64 s (bands at 31 k-points) to 1.8 min (bands at 42 k-points) on 16 vCPUs (Intel Xeon), summing to 4.5 min.", "Our DFT code, r²SCAN+U single point with band energies (18 atoms, 75 k-points, bands at 12 k-points, spin-polarised): 1.7 min on 4 vCPUs (Intel Xeon).", "Our DFT code, r²SCAN+U+SOC single point with band energies, 2 runs (18 atoms, 75 k-points): 2.9 min (bands at 12 k-points) and 8.3 min (with a search for the band edges over many further k-points) on 16 vCPUs (Intel Xeon).", "Together these used 7.5 vCPU-hours."]}}